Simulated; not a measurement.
{"formula": "C4H12GaNO", "space_group": "P2_1/c", "property": "Bader charges", "method": {"name": "r²SCAN+rVV10, with Bader's analysis of the density", "program": "our DFT code", "known_error": "In our tests on over 100 crystals, our DFT code's and VASP's mean charges of an element differed by 0.01 e in the median, and by about 0.3 e at most, in perchlorates, where our DFT code's match a calculation with all the electrons."}, "notes": ["Sites are numbered by element in the order of the structure's list, and are given only where an element's atoms differ by 0.05 e or more.", "A Bader charge is not an oxidation state: in a salt it's usually smaller, and in an alloy it also counts how the atoms share the space.", "Our own script averages the atoms' charges, and gives any maximum of the density on a bond between two like atoms of a non-metal or metalloid to those atoms.", "The remaining notes are on the crystal's structure and ground state.", "In a crystal of molecules, the gap in r²SCAN+rVV10 was typically 35 to 45% narrower than by G₀W₀ in our tests."], "values": {"mean_charges_e": {"N": -0.66, "H": 0.03, "Ga": 1.5, "C": -0.08, "O": -0.83}, "charges_of_unlike_sites_e": {"H1": 0.08, "H2": 0.04, "H3": -0.01, "H4": 0.04, "H5": 0.04, "H6": 0.05, "H7": 0.02, "H8": 0.0, "H9": 0.05, "H10": 0.01, "H11": -0.01, "H12": 0.03, "C1": 0.28, "C2": 0.29, "C3": -0.45, "C4": -0.46}, "mean_basin_volumes_Å3": {"N": 8.0, "H": 6.8, "Ga": 11.6, "C": 11.2, "O": 14.6}}, "structure": {"cell": {"a": 6.869, "b": 8.519, "c": 11.316, "beta": 99.59}, "sites": [["N", "4e", 0.0656, 0.1118, 0.382], ["H", "4e", 0.0096, 0.7446, 0.276], ["H", "4e", 0.0529, 0.5393, 0.2907], ["H", "4e", 0.1238, 0.5869, 0.5065], ["H", "4e", 0.1935, 0.1108, 0.2256], ["H", "4e", 0.1688, 0.1581, 0.9122], ["H", "4e", 0.2147, 0.2168, 0.539], ["H", "4e", 0.3473, 0.5965, 0.6098], ["H", "4e", 0.3045, 0.0996, 0.7172], ["H", "4e", 0.3571, 0.1962, 0.4213], ["H", "4e", 0.3439, 0.6441, 0.4574], ["H", "4e", 0.4373, 0.5741, 0.261], ["H", "4e", 0.509, 0.0467, 0.6491], ["Ga", "4e", 0.2082, 0.626, 0.065], ["C", "4e", 0.0487, 0.1284, 0.2516], ["C", "4e", 0.2116, 0.2237, 0.4427], ["C", "4e", 0.2608, 0.6528, 0.5316], ["C", "4e", 0.3814, 0.4991, 0.1842], ["O", "4e", 0.1325, 0.5453, 0.9079]], "relaxed_in": "r²SCAN+rVV10", "starting_structure": "a measured one from the Crystallography Open Database"}, "ground_state": {"method": "r²SCAN+rVV10", "program": "our DFT code", "energy_above_hull_meV_per_atom": 226, "magnetic_order": "none"}, "notes_on_the_results": {"notes": ["The remaining notes are on the crystal's structure and ground state.", "Its volume ends 6% smaller than in the measured structure from which it began. The calculation leaves out thermal and zero-point expansion."]}, "run_times": {"this_property": ["Our DFT code, r²SCAN+rVV10 single point with Bader charges (76 atoms, 72 k-points): 28 s on 16 vCPUs (AMD EPYC)."]}}